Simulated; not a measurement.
{"formula": "TbPtSb", "space_group": "F-43m", "property": "band gap", "method": {"name": "HSE06, without phonons or spin–orbit coupling", "program": "our DFT code", "known_error": "We have no test on a narrow gap among heavy atoms with 4f electrons in the core, and in our tests on 56 compounds of Tl, Pb or Bi, HSE06 without spin–orbit coupling missed the measured gap by 0.5 eV on average, and was usually too wide."}, "notes": ["Real 4f levels can lie within the gap, and absorb light below it.", "The remaining notes are on the crystal's structure and ground state.", "Tb is calculated as trivalent, with its 4f electrons held in the core, so their moment and levels are left out. Its PAW file is pslibrary's, regenerated with an added f projector that was set by agreement with VASP.", "The ground state's band edges weren't searched for again with spin–orbit coupling, so its gap with that may be too wide. The ground state's two gaps alone don't show whether spin–orbit coupling has inverted the bands.", "The ground state's values with spin–orbit coupling are our DFT code's without it, plus the changes that VASP finds in r²SCAN, since our DFT code can't add it with our PAW files that hold 4f electrons in the core."], "caution": "Some of these results are doubtful; see the notes after them.", "structure": {"cell": {"a": 6.59}, "sites": [["Tb", "4a", 0, 0, 0], ["Pt", "4c", 0.25, 0.25, 0.25], ["Sb", "4b", 0.5, 0.5, 0.5]], "relaxed_in": "r²SCAN", "starting_structure": "a calculated one from the Materials Project"}, "values": {"band_gap_eV": 0.81, "gap_type": "direct", "valence_top_at": "Γ", "conduction_bottom_at": "Γ", "least_direct_gap_eV": 0.81, "band_gap_with_spin_orbit_eV": null}, "ground_state": {"method": "r²SCAN", "program": "our DFT code", "energy_above_hull_meV_per_atom": 0, "band_gap_eV": 0.47, "band_gap_with_spin_orbit_eV": 0.23, "magnetic_order_without_4f_moments": "none"}, "notes_on_the_results": {"notes": ["The gap with spin–orbit coupling isn't calculated, since our PAW files with 4f electrons in the core are only scalar-relativistic. The change that VASP finds in the ground state's gap can't stand in for it, since that gap is closed or may be inverted.", "Spin–orbit coupling, which is left out, may narrow this gap, or close or invert one so narrow."]}, "run_times": {"this_property": ["Our DFT code, HSE06 single point (3 atoms, 6×6×6 k-mesh): 13 s on 16 vCPUs (AMD EPYC)."]}}